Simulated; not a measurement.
{"formula": "KNa2BaFeTi3Si4O18", "space_group": "P1", "property": "effective masses", "method": {"name": "r²SCAN+U without spin–orbit coupling or phonons, as the bare bands' conductivity masses, averaged over each edge's carriers at 300 K", "program": "The DFT code and BoltzTraP2 26.3.1"}, "notes": ["A carrier's mass is the harmonic mean over directions.", "The distance to the next band is the least at one k-point, among the states within 0.1 eV of the edge.", "The moments are held in their order, which a real crystal may have lost at 300 K. Another order, even of nearly the same energy, can halve or double a heavy mass.", "Values are capped at 50 mₑ. A heavier mass is only rough, and the interpolation's noise can make it far too light.", "These masses can depend strongly on the U, and with the same U two codes differed by a quarter in one of our tests. Real carriers in such a crystal may hop as small polarons, which are left out.", "The remaining notes are on the crystal's structure and ground state.", "In our tests on oxides, the gap in r²SCAN with a U missed measured ones by 0.5 eV on average, and was about as often too wide as too narrow.", "r²SCAN+U can choose the wrong magnetic order, or give one to a crystal that really has none."], "caution": "Some of these results are doubtful; see the notes after them.", "structure": {"cell": {"a": 5.352, "b": 7.071, "c": 10.711, "alpha": 70.6, "beta": 83.88, "gamma": 90.02}, "sites": [["K", "1a", -0.0003, -0.0049, -0.0016], ["Na", "1a", 0.237, 0.979, 0.5645], ["Na", "1a", 0.7365, 0.7205, 0.5658], ["Ba", "1a", 0.4783, 0.4364, 0.1227], ["Fe", "1a", 0.239, 0.4443, 0.5624], ["Ti", "1a", 0.0373, 0.5643, 0.8478], ["Ti", "1a", 0.4411, 0.8537, 0.2778], ["Ti", "1a", 0.7364, 0.2226, 0.5646], ["Si", "1a", 0.5265, 0.2912, 0.845], ["Si", "1a", 0.5438, 0.864, 0.8374], ["Si", "1a", 0.9351, 0.1383, 0.2915], ["Si", "1a", 0.9475, 0.5797, 0.2834], ["O", "1a", 0.0142, 0.2194, 0.6552], ["O", "1a", 0.0844, 0.6242, 0.6771], ["O", "1a", 0.2011, 0.0692, 0.2388], ["O", "1a", 0.21, 0.7029, 0.2148], ["O", "1a", 0.2668, 0.3504, 0.914], ["O", "1a", 0.2841, 0.7315, 0.891], ["O", "1a", 0.396, 0.7414, 0.448], ["O", "1a", 0.4636, 0.3154, 0.4661], ["O", "1a", 0.5224, 0.0451, 0.9018], ["O", "1a", 0.5386, 0.376, 0.6831], ["O", "1a", 0.583, 0.9619, 0.6766], ["O", "1a", 0.698, 0.0724, 0.232], ["O", "1a", 0.7081, 0.7003, 0.2231], ["O", "1a", 0.7623, 0.3614, 0.9038], ["O", "1a", 0.7799, 0.734, 0.8957], ["O", "1a", 0.8926, 0.0747, 0.4513], ["O", "1a", 0.935, 0.5019, 0.4442], ["O", "1a", 0.9549, 0.3875, 0.2261]], "relaxed_in": "r²SCAN+U (U = 2.5 eV on Fe and 1.4 eV on Ti)", "starting_structure": "a calculated one from the Materials Project"}, "values": {"electron_mass_mₑ": "over 50", "electron_masses_by_direction_mₑ": {"at 14° from a": "over 50", "at 14° from b": "over 50", "at 3° from the normal to the ab plane": "over 50"}, "electron_density_of_states_mass_mₑ": 27, "effective_density_of_conduction_states_at_300_K_per_cm3": 3.6e+21, "distance_to_the_next_conduction_band_of_its_spin_eV": 0.02, "hole_mass_mₑ": 15, "hole_masses_by_direction_mₑ": {"along a": 5.4, "at 4° from b": "over 50", "at 4° from the normal to the ab plane": "over 50"}, "hole_density_of_states_mass_mₑ": 11, "effective_density_of_valence_states_at_300_K_per_cm3": 8.8e+20, "distance_to_the_next_valence_band_of_its_spin_eV": 0.21}, "ground_state": {"method": "r²SCAN+U", "program": "dft", "energy_above_hull_meV_per_atom": 9, "magnetic_order": "antiferromagnetic"}, "notes_on_the_results": {"notes": ["Electrons: 1500 mₑ at 14° from a, 2800 at 14° from b and 21000 at 3° from the normal to the ab plane, with a harmonic mean of 2800. Their density-of-states mass, with all bands and valleys, is 27.2 mₑ. At the edge's own wavevector, the next band of its spin lies 0.02 eV higher. Among the states within 0.1 eV of the edge, that vertical distance is no smaller.", "Holes: 5.36 mₑ along a, 150 at 4° from b and 680 at 4° from the normal to the ab plane, with a harmonic mean of 15.4. Their density-of-states mass, with all bands and valleys, is 10.7 mₑ. At the edge's own wavevector, the next band of its spin lies 0.26 eV lower. Among the states within 0.1 eV of the edge, that vertical distance falls to about 0.21 eV.", "The magnetic cell is twice as large as the crystal's primitive cell. That folds the bands, so the next band can be the same one, brought from another wavevector."], "on_the_method": {"known_error": "We have no test on magnets or on bands as narrow as its electrons' and holes', whose masses depend strongly on the functional and the U, and whose real carriers often hop as small polarons."}}, "run_times": {"this_property": ["r²SCAN+U single point with band energies, 7 runs (60 atoms, 63 k-points, spin-polarised): from 84 s (bands at 42 k-points) to 9.8 min (bands at 160 k-points) on 16 vCPUs, summing to 39 min.", "BoltzTraP2, band interpolation and Boltzmann transport (60 atoms, 16 bands, 281 irreducible k-points): 5 s on 4 vCPUs (AMD EPYC).", "Together these used 10 vCPU-hours."]}}